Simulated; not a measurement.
{"molecule": "MoCl(PMe3)2", "what": "The cross section and rate for the ionisation of chlorobis(trimethylphosphine)molybdenum by electrons, with its polarisability, in the gas", "formula": "C6H18ClMoP2", "ligands": {"PMe3": "trimethylphosphine"}, "about": "Each species is calculated as one molecule in vacuum, in its lowest form found. Molecules are chosen to fill series, and some have never been made.", "series": ["The ions of MoClL2 (L neutral), in the gas", "The ions of MoClₙ(PMe3)2, in the gas", "The ions of MoCl(PMe3)ₙ, in the gas"], "method": {"structure": "The lowest form found of the neutral, a quartet, from starts that the learned potential OrbMol-v2 proposed. It was relaxed in ωB97X-D3(BJ), in PySCF.", "cross_section": "The binary-encounter-Bethe (BEB) model of Kim and Rudd (Phys. Rev. A 50, 3954), a formula with no fitted constant, on the binding and kinetic energies of Hartree–Fock orbitals from PySCF 2.15.1. Those are in def2-TZVP. The level with the largest share (99%) of the orbital that ωB97X-D3(BJ)'s ion lacks is moved to ωB97M-V's vertical ionisation energy, as is any that lies above that, and the others keep Hartree–Fock's energies, which are often too deep. The rates depend strongly on those levels, so they're rougher than the peak. It's the total over all the ions that a collision gives, but leaves out excitation followed by autoionisation. Orbitals of like energies are listed together. Atoms beyond Ne have that basis uncontracted, and SBKJC core potentials, after Huo and Kim (Chem. Phys. Lett. 319, 576). Ionisation from those cores is left out.", "on_G₀W₀'s_levels": "The same sum, on ωB97X-D3(BJ)'s orbitals in that basis, with their binding energies from PySCF's G₀W₀ (density-fitted, by analytic continuation), and with no level moved. Each estimates a band of the photoelectron spectrum, without spin–orbit coupling, though beyond about 20 eV a real band often breaks up into satellites. Levels that DFT puts deeper than 40 eV only keep DFT's energies, and are marked so. A level's make-up is Löwdin's, in the free atoms' orbitals. Each spin has levels of its own, which only roughly stand for the ion's multiplets.", "dipole_and_polarisability": "ωB97M-V without its VV10 term, in PySCF, with all electrons in x2c-TZVPPall and diffuse functions. The polarisability is the electronic part alone, from the dipole in small static fields."}, "checks_against_measurements": ["On 1 measured peak cross section of a transition metal's compound, BEB on Hartree–Fock's levels is off by 0.30 Å² (2.0%), but that is too few to judge. BEB on G₀W₀'s levels is off by 9.7%.", "The rates, and the cross sections away from the peak, aren't checked.", "On 23 measured first photoelectron bands of transition metals' compounds (mostly closed shells), G₀W₀ is off by a mean of 0.25 eV (2.6%) and at most 0.7 eV, which passes the limit of 5% that was set beforehand. Their deeper levels aren't checked.", "On 16 measured polarisabilities (of hydrides, halides, three metallocenes and OsO4), ωB97M-V is off by a mean of 0.31 Å³ (3.6%), which passes the limit of 6% that was set beforehand, as do its trends. It had no case like this one, so this counts as unchecked."], "vertical_ionisation_energy_eV": {"ωB97M-V": 5.55, "PBE0-D3(BJ)": 5.41, "r²SCAN-D4": 5.41, "B2GP-PLYP-D3(BJ)": 5.58}, "Hartree–Fock_orbitals_[binding_eV,kinetic_eV,electrons]": [[5.5, 34.4, 1, "moved to the ionisation energy"], [7.5, 38.6, 1], [8.4, 44.4, 1], [8.7, 43.6, 1], [9.2, 49.5, 1], [10.2, 24.7, 2], [10.6, 21.9, 1], [10.8, 23.1, 1], [10.9, 25.7, 1], [11.1, 28.3, 1], [11.2, 26.3, 2], [12.1, 24.1, 1], [12.5, 26.5, 1], [12.8, 29.4, 3], [13.1, 28.5, 5], [14.9, 27.5, 4], [15.3, 26.5, 6], [15.6, 26.1, 2], [16.2, 24.3, 6], [16.6, 23.1, 4], [17.1, 21.6, 2], [20.1, 21.9, 4], [25.8, 33.5, 8], [26.8, 15.2, 2], [28.4, 24.9, 4], [44.7, 51.3, 1], [46.4, 49.7, 2], [50.5, 49.4, 2], [51.8, 49.0, 1], [77.7, 33.0, 1], [81.6, 32.4, 1], [305.7, 435.9, 12]], "BEB_cross_section_Å²": {"8 eV": 0.679, "10 eV": 1.62, "12 eV": 3.23, "15 eV": 6.74, "20 eV": 14.1, "30 eV": 24.5, "50 eV": 32.5, "70 eV": 33.8, "100 eV": 32.4, "200 eV": 25.1, "500 eV": 14.4, "1000 eV": 8.69}, "its_peak": {"eV": 69, "Å²": 33.8}, "BEB_rate_coefficient_for_Maxwellian_electrons_m³_per_s": {"kT = 2 eV": {"value": 2.4e-15, "with_the_methods'_highest_and_lowest_ionisation_energies": [2.3e-15, 2.5e-15]}, "kT = 3 eV": {"value": 1.2e-14, "with_the_methods'_highest_and_lowest_ionisation_energies": [1.2e-14, 1.2e-14]}, "kT = 5 eV": {"value": 5.8e-14, "with_the_methods'_highest_and_lowest_ionisation_energies": [5.8e-14, 5.9e-14]}, "kT = 10 eV": {"value": 2.6e-13, "with_the_methods'_highest_and_lowest_ionisation_energies": [2.6e-13, 2.6e-13]}}, "on_G₀W₀'s_levels": {"G₀W₀_levels_[binding_eV,kinetic_eV,electrons,make-up]": [[5.3, 36.5, 1, "62% Mo 4d"], [6.3, 37.8, 1, "61% Mo 4d"], [6.7, 45.3, 1, "69% Mo 4d"], [7.0, 46.1, 2, "88% Mo 4d"], [9.5, 24.7, 2, "55% Cl 3p, 24% P 3p"], [9.9, 22.2, 1, "94% Cl 3p"], [9.9, 26.3, 1, "35% Cl 3p, 35% P 3p"], [10.1, 25.8, 3, "54% Cl 3p"], [10.4, 27.5, 1, "30% Cl 3p, 28% Mo 4d"], [11.1, 24.9, 1, "48% Cl 3p"], [11.4, 26.3, 1, "40% Cl 3p"], [11.8, 30.1, 3, "60% C 2p, 20% P 3p"], [12.1, 28.9, 5, "57% C 2p, 20% P 3p"], [13.9, 28.2, 4, "58% C 2p, 39% H 1s"], [14.2, 27.0, 6, "59% C 2p, 35% H 1s"], [14.5, 26.5, 2, "60% C 2p, 35% H 1s"], [15.0, 24.5, 6, "58% C 2p, 30% H 1s"], [15.4, 23.3, 4, "57% C 2p, 31% H 1s"], [15.8, 21.7, 2, "56% C 2p, 30% H 1s"], [18.0, 22.8, 4, "38% C 2p, 28% P 3s"], [22.4, 15.4, 2, "92% Cl 3s"], [22.6, 34.3, 8, "52% C 2s, 36% H 1s"], [24.4, 24.5, 4, "42% C 2s, 24% H 1s"], [42.1, 50.4, 2, "99% Mo 4p", "DFT's"], [42.7, 49.6, 1, "98% Mo 4p", "DFT's"], [44.5, 49.7, 3, "99% Mo 4p", "DFT's"], [69.7, 33.2, 1, "97% Mo 4s", "DFT's"], [71.4, 33.0, 1, "97% Mo 4s", "DFT's"], [279.7, 435.5, 12, "99% C 1s", "DFT's"]], "BEB_cross_section_Å²": {"8 eV": 1.41, "10 eV": 3.0, "12 eV": 5.52, "15 eV": 10.3, "20 eV": 19.3, "30 eV": 31.0, "50 eV": 39.1, "70 eV": 39.9, "100 eV": 37.8, "200 eV": 28.8, "500 eV": 16.4, "1000 eV": 9.81}, "its_peak": {"eV": 64, "Å²": 40.0}, "BEB_rate_coefficient_for_Maxwellian_electrons_m³_per_s": {"kT = 2 eV": 4.1e-15, "kT = 3 eV": 1.9e-14, "kT = 5 eV": 8.3e-14, "kT = 10 eV": 3.4e-13}, "agreement": "Its first level, at 5.34 eV, is 4% below ωB97M-V's vertical ionisation energy. Its peak is 18% above that on Hartree–Fock's levels, and its rate at kT = 3 eV is 59% above theirs."}, "in_ωB97M-V": {"dipole_moment_D": 7.36, "mean_polarisability_Å³": 29.3}, "atoms_in_ωB97X-D3(BJ)_Å": "Mo 0.000 0.000 0.000; Cl -2.059 -1.049 0.393; C 1.981 0.588 -2.861; P 0.930 1.442 -1.632; C 1.940 2.920 -1.233; C -0.313 2.222 -2.731; H 2.307 1.279 -3.654; H 1.404 -0.232 -3.314; H 2.863 0.155 -2.371; H 1.368 3.574 -0.557; H 2.867 2.626 -0.722; H 2.197 3.486 -2.141; H -0.972 2.864 -2.127; H -0.933 1.431 -3.178; H 0.148 2.825 -3.530; C 2.266 1.518 2.222; P 2.051 0.036 1.172; C 2.207 -1.296 2.421; C 3.698 -0.108 0.377; H 2.315 2.420 1.598; H 1.397 1.609 2.890; H 3.181 1.445 2.830; H 2.193 -2.270 1.910; H 3.130 -1.212 3.017; H 1.333 -1.256 3.087; H 4.503 -0.149 1.126; H 3.726 -1.030 -0.224; H 3.878 0.744 -0.293", "run_times": ["ωB97X-D3(BJ) relaxations of a neutral species, with its vibrations, and its single points in four functionals and with spin–orbit coupling, and its ions at that structure, its Hartree–Fock orbitals and its dipole in small fields, in PySCF (28 atoms): 7,818 s on 16 vCPUs (AMD EPYC).", "ωB97X-D3(BJ) single points of a neutral and its cation, with the neutral's Hartree–Fock orbitals and G0W0 levels, in PySCF (28 atoms): 1,118 s on 16 vCPUs (AMD EPYC)."]}